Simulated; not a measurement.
{"formula": "Bi2CoSnO6", "space_group": "P2_1/c", "property": "effective masses", "method": {"name": "r²SCAN+U without spin–orbit coupling or phonons, as the bare bands' conductivity masses, averaged over each edge's carriers at 300 K", "program": "The DFT code and BoltzTraP2 26.3.1"}, "notes": ["A carrier's mass is the harmonic mean over directions.", "The distance to the next band is the least at one k-point, among the states within 0.1 eV of the edge.", "The masses are averaged over magnetic domains.", "Spin–orbit coupling on its heavy atoms can change the masses markedly.", "The moments are held in their order, which a real crystal may have lost at 300 K. Another order, even of nearly the same energy, can halve or double a heavy mass.", "These masses can depend strongly on the U, and with the same U two codes differed by a quarter in one of our tests. Real carriers in such a crystal may hop as small polarons, which are left out.", "The remaining notes are on the crystal's structure and ground state.", "In our tests on oxides, the gap in r²SCAN with a U missed measured ones by 0.5 eV on average, and was about as often too wide as too narrow.", "With spin–orbit coupling a gap in r²SCAN+U is usually too narrow, so it needn't be nearer the real one than the gap without.", "r²SCAN+U can choose the wrong magnetic order, or give one to a crystal that really has none."], "caution": "Some of these results are doubtful; see the notes after them.", "structure": {"cell": {"a": 5.52, "b": 5.895, "c": 9.603, "beta": 124.59}, "sites": [["Bi", "4e", 0.2408, 0.0475, 0.751], ["Co", "2a", 0, 0, 0], ["Sn", "2d", 0.5, 0, 0.5], ["O", "4e", 0.1361, 0.1825, 0.4506], ["O", "4e", 0.2743, 0.696, 0.4475], ["O", "4e", 0.3668, 0.0367, 0.2507]], "relaxed_in": "r²SCAN+U (U = 2.3 eV on Co)", "starting_structure": "a calculated one from the Alexandria database"}, "values": {"electron_mass_mₑ": 4.0, "electron_masses_by_direction_mₑ": {"at 3° from [10−1]": 2.9, "at 22° from the normal to the bc plane": 3.7, "along b": 6.8}, "electron_density_of_states_mass_mₑ": 6.4, "effective_density_of_conduction_states_at_300_K_per_cm3": 4.1e+20, "distance_to_the_next_conduction_band_of_its_spin_eV": 0.0, "hole_mass_mₑ": 5.7, "hole_masses_by_direction_mₑ": {"at 22° from [101]": 3.3, "along b": 8.8, "at 13° from [10−1]": 9.5}, "hole_density_of_states_mass_mₑ": 8.9, "effective_density_of_valence_states_at_300_K_per_cm3": 6.6e+20, "distance_to_the_next_valence_band_of_its_spin_eV": 0.0}, "ground_state": {"method": "r²SCAN+U", "program": "dft", "energy_above_hull_meV_per_atom": 50, "magnetic_order": "antiferromagnetic"}, "notes_on_the_results": {"notes": ["The magnetic cell is twice as large as the crystal's primitive cell. That folds the bands, so the next band can be the same one, brought from another wavevector.", "A check of the slopes at some points suggests that the interpolation makes the electrons about 8% too light.", "The remaining notes are on the crystal's structure and ground state.", "The ground state's band edges weren't searched for again with spin–orbit coupling, so its gap with that may be too wide."], "on_the_method": {"known_error": "We have no test on magnets or on bands as narrow as its electrons' and holes', whose masses depend strongly on the functional and the U, and whose real carriers often hop as small polarons."}}, "run_times": {"this_property": ["r²SCAN+U single point with band energies, 9 runs (40 atoms, 96 k-points, spin-polarised): from 55 s (bands at 1 k-point) to 3.3 min (bands at 278 k-points) on 16 vCPUs (AMD EPYC), summing to 23 min.", "BoltzTraP2, band interpolation and Boltzmann transport (40 atoms, 26 bands, 592 irreducible k-points): 7 s on 4 vCPUs (AMD EPYC).", "Together these used 6.1 vCPU-hours."]}}